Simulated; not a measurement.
{"formula": "MgGaBi", "space_group": "F-43m", "property": "spin–orbit splittings at the band edges", "method": {"name": "r²SCAN with spin–orbit coupling", "program": "dft", "known_error": "In our tests on 11 semiconductors with no atom heavier than tellurium, r²SCAN's split-off energies were typically 5% under the measured ones (in Carrier and Wei, arXiv:cond-mat/0403409), while its gaps are usually too narrow, and its spin splittings have had only one test against measurement (Sakano et al., arXiv:1205.3005)."}, "notes": ["The bands, and so the gap, were made self-consistent with spin–orbit coupling, with no atom moved.", "The remaining notes are on the crystal's structure and ground state.", "Without spin–orbit coupling, the gap in r²SCAN+rVV10 of a compound of Pb, Bi or Po can be far wider than the real one, as it is in PbTe and Bi₂Te₃.", "With spin–orbit coupling a gap in r²SCAN+rVV10 is usually too narrow, so it needn't be nearer the real one than the gap without."], "structure": {"cell": {"a": 6.81}, "sites": [["Mg", "4a", 0, 0, 0], ["Ga", "4c", 0.25, 0.25, 0.25], ["Bi", "4d", 0.75, 0.75, 0.75]], "relaxed_in": "r²SCAN+rVV10", "starting_structure": "a calculated one from the Alexandria database"}, "values": {"r²SCAN_gap_without_the_coupling_eV": 0.29, "r²SCAN_gap_with_the_coupling_eV": 0.0}, "ground_state": {"method": "r²SCAN+rVV10", "program": "dft", "energy_above_hull_meV_per_atom": 155, "magnetic_order": "none"}, "notes_on_the_results": {"notes": ["With the coupling any gap is under 0.05 eV in this functional, so there are no band edges to tell of."]}, "run_times": {"this_property": ["r²SCAN single point, 2 runs (3 atoms): 3 s (5×5×5 k-mesh) and 6 s (8×8×8 k-mesh) on 4 vCPUs.", "r²SCAN single point with band energies, 6 runs (3 atoms, 7×7×7 k-mesh): from 3 s (bands at 15 k-points) to 8 s (bands at 69 k-points) on 4 vCPUs, summing to 34 s.", "r²SCAN+SOC single point with band energies (3 atoms, 6×6×6 k-mesh, with a search for the band edges over many further k-points): 12 s on 4 vCPUs (AMD EPYC).", "Together these used 3.7 vCPU-minutes."]}}